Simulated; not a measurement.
{"formula": "K2Ba(NO2)4", "space_group": "C2/m", "property": "Bader charges", "method": {"name": "r²SCAN, with Bader's analysis of the density", "program": "our DFT code", "known_error": "In our tests on over 100 crystals, our DFT code's and VASP's mean charges of an element differed by 0.01 e in the median, and by about 0.3 e at most, in perchlorates, where our DFT code's match a calculation with all the electrons."}, "notes": ["A Bader charge is not an oxidation state: in a salt it's usually smaller, and in an alloy it also counts how the atoms share the space.", "Our own script averages the atoms' charges, and gives any maximum of the density on a bond between two like atoms of a non-metal or metalloid to those atoms.", "The remaining notes are on the crystal's structure and ground state.", "The gap in r²SCAN is typically 20 to 30% too narrow, by our tests."], "values": {"mean_charges_e": {"K": 0.9, "Ba": 1.66, "N": 0.47, "O": -0.67}, "mean_basin_volumes_Å3": {"K": 19.7, "Ba": 24.1, "N": 10.4, "O": 15.3}}, "structure": {"cell": {"a": 13.04, "b": 12.375, "c": 13.016, "beta": 119.98}, "sites": [["K", "8j", 0.1588, 0.2495, 0.3351], ["K", "8j", 0.1757, 0.2482, 0.8347], ["Ba", "2a", 0, 0, 0], ["Ba", "2b", 0, 0.5, 0], ["Ba", "2c", 0, 0, 0.5], ["Ba", "2d", 0, 0.5, 0.5], ["N", "4g", 0, 0.2686, 0], ["N", "4h", 0, 0.2686, 0.5], ["N", "4i", 0.0079, 0, 0.7665], ["N", "4i", 0.2301, 0, 0.4954], ["N", "4i", 0.2332, 0, 0.0023], ["N", "4i", 0.2431, 0, 0.7298], ["N", "4i", 0.26, 0, 0.2653], ["N", "4i", 0.4896, 0, 0.231], ["O", "8j", 0.0078, 0.0856, 0.7144], ["O", "8j", 0.013, 0.4144, 0.7184], ["O", "8j", 0.0384, 0.2147, 0.9446], ["O", "8j", 0.0939, 0.2147, 0.5539], ["O", "8j", 0.2039, 0.4144, 0.2196], ["O", "8j", 0.208, 0.0856, 0.2133], ["O", "8j", 0.2148, 0.4144, 0.9973], ["O", "8j", 0.2182, 0.4144, 0.5047]], "relaxed_in": "r²SCAN", "starting_structure": "a calculated one from the Materials Project"}, "ground_state": {"method": "r²SCAN", "program": "our DFT code", "energy_above_hull_meV_per_atom": 69, "magnetic_order": "none"}, "run_times": {"this_property": ["Our DFT code, r²SCAN single point with Bader charges (60 atoms, 45 k-points): 31 s on 16 vCPUs (AMD EPYC)."]}}